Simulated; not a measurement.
{"formula": "Ho2Au5F21", "space_group": "P-1", "property": "orbital make-up of the electronic states", "method": {"name": "r²SCAN, with Löwdin's projections of the states", "program": "our DFT code", "known_error": "In our tests on 61 crystals, our DFT code and VASP agreed within 0.05 eV on a centre and 1 point on a share nine times in ten, but another choice of orbitals often changes a share by 10 to 60% of itself, and typically moves a centre by 0.1 eV, or by 0.3 for an early metal's d and 0.7 for a metal's p."}, "notes": ["Our DFT code projects the states on free atoms' orbitals, made orthogonal by Löwdin's method, and our own script averages over energy, so counts and shares are approximate.", "A shell's centre is the mean energy of the middle 80% of its filled states, over all its element's atoms, and its marks are the means around their 10% and 90% points. Its count includes its share of the bonds, so a formally empty shell has one too.", "What a shell has below the lowest energy that is counted, as in the 2s bands of N, O and F, is left out, so its count can be short.", "Energies are from the valence-band top, and states are counted down to −12 eV. A shell may have gaps between its marks, so its centre is a mean and needn't be a level. Weight in a distant band can pull a mark far out, and the centre too.", "The shares of the highest filled and the lowest empty state are means over any states that are degenerate with them. Those within 0.3 eV can differ, since a flatter band nearby can outweigh that state.", "The rest of the states lies in shells that aren't named, such as most elements' outer s, or in no orbital, as between the atoms. Most metals' empty p shells aren't projected on, so their neighbours' counts and shares take in part of that weight.", "The d shell of Ho is wide enough to take in part of the neighbours' states, so its weight in the filled states can be too high.", "These states are calculated without spin–orbit coupling, which would split Au 5d.", "The remaining notes are on the crystal's structure and ground state.", "Ho is calculated as trivalent, with its 4f electrons held in the core, so their moment and levels are left out. Its PAW file is pslibrary's, regenerated with an added f projector that was set by agreement with VASP.", "The gap in r²SCAN is usually too narrow, but the 4f levels that are left out, above all Pr's and Tb's, can really lie inside a wide gap, and make the real one narrower still.", "With spin–orbit coupling a gap in r²SCAN is usually too narrow, so it needn't be nearer the real one than the gap without.", "The ground state's values with spin–orbit coupling are our DFT code's without it, plus the changes that VASP finds in r²SCAN, since our DFT code can't add it with our PAW files that hold 4f electrons in the core."], "caution": "The crystal's structure or ground state is in some doubt; see the notes after the results.", "values": {"filled_shells": {"Ho 5d": {"electrons_per_atom": 0.9, "centre_eV": -3.87, "lower_mark_eV": -6.2, "upper_mark_eV": -1.7}, "Au 5d": {"electrons_per_atom": 8.6, "centre_eV": -2.74, "lower_mark_eV": -5.9, "upper_mark_eV": -0.3}, "F 2p": {"electrons_per_atom": 5.5, "centre_eV": -2.86, "lower_mark_eV": -5.5, "upper_mark_eV": -0.6}}, "shares_within_0.3_eV_of_the_valence_band_top_percent": {"F 2p": 58, "Au 5d": 41, "the rest": 2}, "shares_within_0.3_eV_of_the_conduction_band_bottom_percent": {"Au 5d": 51, "F 2p": 42, "Ho 5d": 2, "the rest": 6}, "shares_of_the_highest_filled_state_percent": {"F 2p": 58, "Au 5d": 40, "the rest": 2}, "shares_of_the_lowest_empty_state_percent": {"Au 5d": 51, "F 2p": 40, "Ho 5d": 2, "the rest": 7}}, "structure": {"cell": {"a": 7.814, "b": 8.993, "c": 11.806, "alpha": 89.1, "beta": 87.12, "gamma": 87.32}, "sites": [["Ho", "2i", 0.1647, 0.1831, -0.0029], ["Ho", "2i", 0.1769, 0.3129, 0.4946], ["Au", "2i", 0.0579, 0.5072, 0.7879], ["Au", "2i", 0.0608, 0.981, 0.7005], ["Au", "2i", 0.3163, 0.7202, 0.405], ["Au", "2i", 0.3368, 0.7766, 0.0938], ["Au", "2i", 0.4751, 0.7486, 0.761], ["F", "1a", 0, 0, 0], ["F", "1g", 0, 0.5, 0.5], ["F", "2i", 0.0056, 0.1436, 0.421], ["F", "2i", 0.0716, 0.397, 0.0881], ["F", "2i", 0.0735, 0.7237, 0.3749], ["F", "2i", 0.0824, 0.1228, 0.1881], ["F", "2i", 0.095, 0.3857, 0.3105], ["F", "2i", 0.0987, 0.7322, 0.073], ["F", "2i", 0.1448, 0.1103, 0.8119], ["F", "2i", 0.2009, 0.414, 0.6681], ["F", "2i", 0.2044, 0.0852, 0.5908], ["F", "2i", 0.2046, 0.3971, 0.89], ["F", "2i", 0.2886, 0.7154, 0.8673], ["F", "2i", 0.3181, 0.7406, 0.6432], ["F", "2i", 0.3246, 0.9692, 0.0151], ["F", "2i", 0.3356, 0.5071, 0.4442], ["F", "2i", 0.306, 0.9232, 0.3586], ["F", "2i", 0.3435, 0.2113, 0.3531], ["F", "2i", 0.3571, 0.5921, 0.1749], ["F", "2i", 0.3745, 0.244, 0.1113], ["F", "2i", 0.4267, 0.1849, 0.8839], ["F", "2i", 0.4437, 0.2686, 0.5648]], "relaxed_in": "r²SCAN", "starting_structure": "a measured one from the Crystallography Open Database"}, "ground_state": {"method": "r²SCAN", "program": "our DFT code", "energy_above_hull_meV_per_atom": 0, "magnetic_order_without_4f_moments": "none"}, "notes_on_the_results": {"notes": ["The remaining notes are on the crystal's structure and ground state.", "The ground state's band edges weren't searched for again with spin–orbit coupling, so its gap with that may be too wide."]}, "run_times": {"this_property": ["Our DFT code, r²SCAN single point with density of states (56 atoms, 36 k-points, 245-point k-mesh for the density of states): 8.8 min on 16 vCPUs (Intel Xeon)."]}}